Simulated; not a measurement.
{"formula": "Y6Zn23", "space_group": "Fm-3m", "property": "surface energy and work function", "of": {"face": "(1 1 1)", "terminations": ["3 Zn, with Zn at 0.93 Å beneath it as cut", "Zn, with 3 Zn at 0.32 Å beneath it as cut"]}, "method": {"name": "r²SCAN on a slab", "program": "dft", "known_error": "In our r²SCAN tests, work functions were 0.2 eV too low on average and up to 0.7 (37 faces of 16 crystals), and five elements' mean surface energies within 21% of measurement; compounds' are untested."}, "notes": ["The surface stress is rough: in our test on one face of a metal, it went from 0.8 to 1.9 N/m with the mesh and the thickness.", "The cut breaks 26.3 Zn–Zn (2.57 to 2.73 Å), 17.6 Y–Zn (3.10 to 3.18 Å) and 8.8 Y–Y (3.70 Å) bonds per nm², for the two new faces together.", "The slab's two sides differ, so its energy and stress are their means, and any pair of numbers is in the order of the terminations.", "The slab is bare and stoichiometric. A learned potential (PET-OMat) chose its cut and starting positions, from which r²SCAN relaxed it, with its middle held. A reconstruction may have been missed, and no other thickness was tried."], "structure": {"cell": {"a": 12.565}, "sites": [["Y", "24e", 0.2915, 0, 0], ["Zn", "4a", 0, 0, 0], ["Zn", "24d", 0, 0.25, 0.25], ["Zn", "32f", 0.1239, 0.1239, 0.1239], ["Zn", "32f", 0.3277, 0.3277, 0.3277]], "relaxed_in": "r²SCAN", "starting_structure": "a calculated one from the Materials Project", "slab": {"atoms": 58, "thickness_A": 14.5, "surface_cell": {"a": 8.88, "b": 8.88, "gamma": 120.0}}}, "values": {"mean_surface_energy_J_per_m2": 1.32, "work_function_eV": [4.26, 3.76], "mean_tensile_surface_stress_averaged_over_directions_N_per_m": 1.5, "outer_atoms_move_out_from_slab_middle_A": [{"Zn": -0.07}, {"Zn": -0.45}]}, "ground_state": {"method": "r²SCAN", "program": "dft", "energy_above_hull_meV_per_atom": 19, "magnetic_order": "none"}, "notes_on_the_results": {"notes": ["Another cut of this face gives 1.36 J/m², as the mean of its two sides."]}, "run_times": {"this_property": ["The learned potential PET-OMat, first guess at the structure, which DFT may not use (29 atoms): 7 s on 4 vCPUs (AMD EPYC).", "The learned potential PET-OMat, screening and relaxations of candidate slabs, 4 runs: from 46 s (at most 112 atoms, 1 face) to 1.7 min (at most 169 atoms, 3 faces) on 16 vCPUs, summing to 4.9 min.", "r²SCAN relaxation in a fixed cell, 6 runs (cell with vacuum): from 28 s (58 atoms, 25 k-points, 5 steps) to 6.5 min (87 atoms, 15 k-points, 6 steps) on 16 vCPUs, summing to 15 min.", "r²SCAN single point, 9 runs: from 30 s (58 atoms, 49 k-points, cell with vacuum) to 6.1 min (87 atoms, 35 k-points, cell with vacuum) on 16 vCPUs, summing to 20 min.", "Together these used 11 vCPU-hours.", "These runs were for 6 cuts of its faces together."]}}